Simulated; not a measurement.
{"formula": "LiScPo2", "space_group": "P-3m1", "property": "a calculation that gave no result", "of": {"calculation": "an absorption spectrum with spin–orbit coupling", "settings": {"gap": "HSE06", "wavelength": 589, "thickness": 500}}, "method": {"name": "an absorption spectrum with spin–orbit coupling, for the crystal as relaxed in r²SCAN+rVV10", "program": "dft"}, "notes": ["The remaining notes are on the crystal's structure and ground state.", "Nearly all the compounds of Po from which the hull is built are copies of like elements' compounds, so a missing competing phase is likelier than usual.", "The ground state's two gaps alone don't show whether spin–orbit coupling has inverted the bands.", "Without spin–orbit coupling, the gap in r²SCAN+rVV10 of a compound of Pb, Bi or Po can be far wider than the real one, as it is in PbTe and Bi₂Te₃.", "With spin–orbit coupling a gap in r²SCAN+rVV10 is usually too narrow, unless the bands are inverted, so it needn't be nearer the real one than the gap without."], "structure": {"cell": {"a": 4.244, "c": 7.091}, "sites": [["Li", "1a", 0, 0, 0], ["Sc", "1b", 0, 0, 0.5], ["Po", "2d", "1/3", "2/3", 0.252]], "relaxed_in": "r²SCAN+rVV10", "starting_structure": "a guess, made by putting other elements into another crystal's structure, with its cell estimated from like compounds, by learned potentials and a fit to DFT's volumes"}, "ground_state": {"method": "r²SCAN+rVV10", "program": "dft", "energy_above_hull_meV_per_atom": 0, "magnetic_order": "none"}, "notes_on_the_results": {"notes": ["With spin–orbit coupling r²SCAN's bands have no gap, against 0.60 eV without it, and a metal's spectrum with the coupling hasn't been set up here."]}, "run_times": {"this_calculation": ["r²SCAN single point, 2 runs (4 atoms): 7 s (108 k-points) and 10 s (450 k-points) on 4 vCPUs (Intel Xeon).", "r²SCAN single point with band energies, 3 runs (4 atoms, 243 k-points): from 6 s (bands at 15 k-points) to 16 s (bands at 174 k-points) on 4 vCPUs (Intel Xeon), summing to 34 s.", "r²SCAN+SOC single point with band energies (4 atoms, 196 k-points, with a search for the band edges over many further k-points): 34 s on 16 vCPUs (Intel Xeon).", "Together these used 12 vCPU-minutes."]}}